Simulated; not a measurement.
{"formula": "Hg3MnS4", "space_group": "Pmn2_1", "property": "magnetic ordering temperature, exchange couplings and magnons", "method": {"name": "r²SCAN+rVV10 fit to collinear orders' energies, with a classical Monte Carlo", "program": "The DFT code and UppASD 6.0.2", "known_error": "On insulators in our tests, it came within a quarter of the measured ordering temperature for 8 of 17, and was mostly too high."}, "notes": ["These values belong to the calculated collinear order, which may well not be the real one, and another order would have others.", "The couplings are from the energies of collinear orders, with the relaxed crystal held. 15 runs were made, in cells of up to 32 atoms. The k-meshes have 24 to 48 points.", "The model leaves out anisotropy, which can hold a collinear order against a small gain.", "The Curie–Weiss temperature is much rougher than an ordering temperature, and can have the wrong sign where couplings compete.", "A coupling's neighbours are the number of such pairs that an atom of its first site has, on average.", "With the same couplings, quantum spins S would have mean-field and Curie–Weiss temperatures (S + 1)/S times as large as these classical ones.", "For Cr, Mn, Fe and Ni, r²SCAN's couplings are about 1.2 to 2.2 times too strong (judging by Alaei et al., arXiv:2504.15764). Classical spins order too low, which partly hides that in the temperature.", "The values leave out spin–orbit coupling.", "The remaining notes are on the crystal's structure and ground state.", "Without a U, the gap in r²SCAN+rVV10 of a compound with moments on an open d shell can be several times too narrow.", "r²SCAN+rVV10 can choose the wrong magnetic order, or give one to a crystal that really has none."], "caution": "Some of these results are doubtful; see the notes after them.", "structure": {"cell": {"a": 8.197, "b": 7.099, "c": 6.724}, "sites": [["Hg", "2a", 0, 0.1637, 0], ["Hg", "4b", 0.2492, 0.3322, 0.4988], ["Mn", "2a", 0, 0.8313, 0.5007], ["S", "2a", 0, 0.1492, 0.6202], ["S", "2a", 0, 0.83, 0.1452], ["S", "4b", 0.2397, 0.6729, 0.6191]], "relaxed_in": "r²SCAN+rVV10", "starting_structure": "a calculated one from the Alexandria database"}, "values": {"neel_temperature_K": null, "mean_field_temperature_K": null, "curie_weiss_temperature_K": -75, "model_keeps_the_order": false, "magnon_bandwidth_meV": null, "mean_spins_with_what_they_induce_μB": {"Mn": 5.0}, "chief_couplings": [{"pair": "Mn–Mn", "distance_Å": 5.82, "neighbours": 4, "spins": "half opposed", "J_meV": -1.0}, {"pair": "Mn–Mn", "distance_Å": 6.72, "neighbours": 2, "spins": "parallel", "J_meV": -0.87}, {"pair": "Mn–Mn", "distance_Å": 7.09, "neighbours": 4, "spins": "half opposed", "J_meV": -1.5}, {"pair": "Mn–Mn", "distance_Å": 7.09, "neighbours": 2, "spins": "opposed", "J_meV": -1.48}, {"pair": "Mn–Mn", "distance_Å": 8.2, "neighbours": 2, "spins": "opposed", "J_meV": -2.36}]}, "ground_state": {"method": "r²SCAN+rVV10", "program": "dft", "energy_above_hull_meV_per_atom": 40, "magnetic_order": "antiferromagnetic"}, "notes_on_the_results": {"notes": ["They are fitted to E = −Σ J e·e over pairs of unit vectors, so a positive J favours parallel spins. There are 5 couplings, out to 8.2 Å, which take in those of longer bonds. The fit misses the energies by 0.83 meV per spin, where those energies span 14 meV per spin. So large a misfit could hide weak couplings that matter, so the results are rough.", "All of one atom's couplings add up to: Mn +5.95 meV. In such a sum each counts as positive where it favours this order. In the model, parallel spins lie 13 meV per spin above this order, with the structure held.", "Cooled in UppASD, the model ends in another collinear order, 1.7 meV per spin below this order. That gain is 37.0% of the cooled state's energy. In that state the Mn–Mn pairs at 6.72 Å that are parallel in this order have a mean cosine of −1.00, and the Mn–Mn pairs at 7.09 Å that are parallel in this order have a mean cosine of 0.00.", "In a classical Monte Carlo (UppASD) the cooled state orders at 24 K, against 36 K in mean field. Since that state isn't the collinear order that was calculated, neither of its temperatures is given as a value.", "The remaining notes are on the crystal's structure and ground state.", "The ground state's band edges weren't searched for again with spin–orbit coupling, so its gap with that may be too wide."]}, "run_times": {"this_property": ["r²SCAN+rVV10 single point, 15 runs (spin-polarised): from 10 s (16 atoms, 48 k-points) to 52 s (32 atoms, 24 k-points) on 16 vCPUs, summing to 8.6 min.", "UppASD, classical Heisenberg Monte Carlo temperature scan with the model's ground state (4 spins and 28 couplings per cell, supercells of some thousands of spins): 24 s on 16 vCPUs (Intel Xeon).", "Together these used 2.4 vCPU-hours."]}}